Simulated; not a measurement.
{"formula": "Ag2MoI4O14", "space_group": "C2/c", "property": "relaxed structure and ground state", "method": {"name": "r²SCAN", "program": "VASP 6.6.1", "in_general": "The crystal is relaxed with density functional theory in VASP, a plane-wave PAW code, using r²SCAN, a meta-GGA functional, with spin. DFT starts from a learned potential's guess (PET-MAD or PET-OMat) where that lies near the starting structure, and from the starting structure too where the guess goes far. A few collinear magnetic orders are tried wherever a moment survives, and the relaxation keeps the starting symmetry unless such an order lowers it. All this is at 0 K, for perfectly ordered crystals, without zero-point energy, spin–orbit coupling, a Hubbard U or long-range dispersion forces. VASP gives the energies, forces and stresses, and our own optimiser moves the atoms and the cell, with the stress corrected for the finite cutoff."}, "structure": {"cell": {"a": 12.576, "b": 5.692, "c": 17.514, "beta": 99.21}, "sites": [["Ag", "8f", 0.176, -0.0016, 0.4617], ["Mo", "4e", 0, 0.9266, 0.25], ["I", "8f", 0.0429, 0.4113, 0.5886], ["I", "8f", 0.2125, 0.504, 0.8264], ["O", "8f", 0.0128, 0.15, 0.8594], ["O", "8f", 0.0493, 0.3058, 0.9975], ["O", "8f", 0.1094, 0.1113, 0.2555], ["O", "8f", 0.1141, 0.3707, 0.7494], ["O", "8f", 0.1233, 0.392, 0.3909], ["O", "8f", 0.161, 0.2539, 0.5684], ["O", "8f", 0.2362, 0.256, 0.122]], "relaxed_in": "r²SCAN", "starting_structure": "a measured one from the Crystallography Open Database", "before_relaxation": {"space_group": "C2/c", "cell": {"a": 12.629, "b": 5.703, "c": 17.521, "beta": 99.78}, "sites": [["Ag", "8f", 0.1768, 0.0036, 0.461], ["Mo", "4e", 0, 0.9341, 0.25], ["I", "8f", 0.0413, 0.3962, 0.5886], ["I", "8f", 0.213, 0.4908, 0.8254], ["O", "8f", 0.0134, 0.1367, 0.8604], ["O", "8f", 0.0485, 0.3008, 0.9992], ["O", "8f", 0.1087, 0.1181, 0.2569], ["O", "8f", 0.1119, 0.3606, 0.7482], ["O", "8f", 0.127, 0.4086, 0.3911], ["O", "8f", 0.1612, 0.2468, 0.571], ["O", "8f", 0.2321, 0.2707, 0.1258]]}}, "values": {"volume_Å3_per_atom": 14.73, "density_g_per_cm3": 5.6, "formation_energy_eV_per_atom": -0.657, "cohesive_energy_eV_per_atom": 3.31, "band_gap_eV": 2.14, "least_direct_gap_eV": 2.23, "magnetic_order": "none"}, "measured": ["Measured at an unlisted temperature: a = 12.629 Å, b = 5.703 Å, c = 17.521 Å and β = 99.78° (Sun et al., Dalton Transactions, 2009; COD 7024506). The relaxed volume is 0.5% smaller. In the measured cell, the relaxed fractional coordinates put every atom within 0.13 Å of its measured place."], "notes_on_the_results": {"notes": ["Relaxed Ag₂MoI₄O₁₄: space group C2/c, 42 atoms in the primitive cell, 14.73 Å³ per atom, 5.60 g/cm³", "Neighbours: Ag has 6 O at 2.40 to 2.64 Å [distorted AgO₆ trigonal prism; 1 more O at 3.14 Å]. Mo has 6 O (2 at 1.72, 2 at 1.95 and 2 at 2.22 Å, the nearest two 105° apart) [MoO₆ octahedron, uneven bonds, angles 77 to 105°]. I1 has 5 O (3 at 1.82 to 1.93 and 2 at 2.28 to 2.45 Å). I2 has 3 O (1 at 1.80, 1 at 1.81 and 1 at 1.84 Å) [IO₃ trigonal pyramid]. O1 has 1 I at 1.93 Å, 1 Mo at 1.95 Å (I–O–Mo 131°) and 1 Ag at 2.64 Å. O2 and O5 have 2 I (1 at 1.81 to 1.85 and 1 at 2.28 to 2.45 Å) and 1 Ag at 2.50 to 2.60 Å. O3 has 1 Mo at 1.72 Å. O4 has 1 I at 1.84 Å and 1 Mo at 2.22 Å (I–O–Mo 132°). O6 has 1 I at 1.82 Å and 2 Ag at 2.40 and 2.61 Å. O7 has 1 I at 1.80 Å and 1 Ag at 2.41 Å (I–O–Ag 128°). The shortest Ag–Ag distance is 3.53 Å.", "Formation energy: −0.657 eV per atom, from fcc Ag (space group Fm-3m), bcc Mo (space group Im-3m), solid I₂ (space group Cmce) and O₂ molecules.", "Magnetism: no moments survive from a start with parallel spins.", "Band gap (r²SCAN): 2.14 eV, indirect, from the zone-boundary point k = (1, 0, 0) to Γ. The least direct gap is 2.23 eV, at a point near k = (0.77, 0, −0.05). Here k is in the reciprocal axes of the conventional cell."]}, "run_times": {"this_calculation": ["The learned potential PET-MAD, first guess at the structure, which DFT may not use (42 atoms): 20 s on 4 vCPUs (AMD EPYC).", "VASP, r²SCAN single point (42 atoms, 12 k-points, spin-polarised, light settings): 9.6 min on 16 vCPUs (AMD EPYC).", "The learned potential PET-OMat, finite-difference Hessian to precondition DFT's relaxation, 2 runs (42 atoms): 14 to 18 s each on 4 vCPUs.", "VASP, r²SCAN relaxation (42 atoms, 12 k-points, 10 steps): 54 min on 16 vCPUs (AMD EPYC).", "VASP, r²SCAN relaxation (42 atoms, 48 k-points, 3 steps): 28 min on 32 vCPUs (AMD EPYC).", "VASP, r²SCAN single point with band energies (42 atoms, 15 k-points, bands at 146 k-points): 94 min on 16 vCPUs (AMD EPYC).", "Together these used 57 vCPU-hours."]}}